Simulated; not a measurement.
{"formula": "BiAsO3", "space_group": "P2_1/c", "property": "large polarons", "method": {"name": "r²SCAN+rVV10, by Fröhlich's model and Feynman's solution of it, from the band masses, the Born charges and the vibrations at Γ, with the response to a field in r²SCAN", "program": "dft", "known_error": "In our tests on six simple semiconductors and halides, the electrons' coupling lay within 20% of the value that follows from measurements in five (listed by Devreese, arXiv:cond-mat/0004497) and was half of it in CuCl (whose measured phonon we took from memory), and holes, edges of d or f bands and compounds of Pb, Bi or Po weren't tested."}, "notes": ["Spin–orbit coupling is left out. Where an edge is made of the levels of Bi or As, other than s levels, it can change that carrier's mass severalfold, and the other values change with the mass.", "Masses are in electron masses, at the polar phonons' energy from each band edge, and α is the Fröhlich coupling. The model leaves out short-range forces, which can trap a carrier whatever its α.", "Here k is in the reciprocal vectors of the cell that is given.", "The remaining notes are on the crystal's structure and ground state.", "Without spin–orbit coupling, a wide gap in r²SCAN+rVV10 of an oxide of Bi is typically within about 10% of the measured edge of absorption.", "With spin–orbit coupling a gap in r²SCAN+rVV10 is usually too narrow, so it needn't be nearer the real one than the gap without."], "values": {"electron_frohlich_coupling": 2.02, "electron_polaron_binding_meV": 93, "electron_polaron_mass_m_e": 0.86, "hole_frohlich_coupling": 3.29, "hole_polaron_binding_meV": 154, "hole_polaron_mass_m_e": 3.2, "mean_longitudinal_polar_phonon_meV": 44}, "structure": {"cell": {"a": 4.479, "b": 12.333, "c": 6.717, "beta": 126.4}, "sites": [["Bi", "4e", 0.195, 0.1465, 0.1725], ["As", "4e", 0.2698, 0.0793, 0.727], ["O", "4e", 0.0474, 0.5736, 0.6963], ["O", "4e", 0.0908, 0.1907, 0.5185], ["O", "4e", 0.3999, 0.6504, 0.494]], "relaxed_in": "r²SCAN+rVV10", "starting_structure": "a calculated one from the Alexandria database"}, "ground_state": {"method": "r²SCAN+rVV10", "program": "dft", "energy_above_hull_meV_per_atom": 0, "magnetic_order": "none"}, "notes_on_the_results": {"notes": ["ε∞ is 5.11 and ε₀ is 18.9, and 1/ε∞ − 1/ε₀, as a mean over directions, is 0.141. The longitudinal polar modes that screen most lie between 19 and 92 meV. One mean stands for them only roughly.", "Electrons, at a point near k = (0.4, 0, −0.34): the conductivity mass is 0.57, and α uses ⟨√m⟩² = 0.58. Summed over the polar modes, α is 2.02, and with a mean phonon of 45 meV the length √(ħ/2mω) is 12.1 Å. The polaron is bound by 92.7 meV, and its mass is 0.86.", "Holes, at the zone-boundary point k = (0.5, 0, 0): the conductivity mass is 1.5, and α uses ⟨√m⟩² = 1.5. Summed over the polar modes, α is 3.29, and with a mean phonon of 45 meV the length √(ħ/2mω) is 7.5 Å. The polaron is bound by 154 meV, and its mass is 3.2."]}, "run_times": {"this_property": ["r²SCAN+rVV10 finite-difference Γ-point phonons with their ground state (20 atoms, 30 k-points): 2.1 min on 16 vCPUs (Intel Xeon).", "r²SCAN DFPT permittivity and Born charges with their ground state (20 atoms, 30 k-points, further k-points of its own for the field's response): 19 s on 16 vCPUs (AMD EPYC).", "r²SCAN+rVV10 single point with band energies, 2 runs (20 atoms, 30 k-points): 33 s (bands at 105 k-points) and 44 s (bands at 196 k-points) on 16 vCPUs (Intel Xeon).", "Together these used 59 vCPU-minutes."]}}